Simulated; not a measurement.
{"reaction": "Li(iPr-amd) + H2O → Li(OH) + HiPr-amd", "what": "Exchange of iPr-amd in (N,N'-diisopropylacetamidinato)lithium with H2O, in the gas", "ligands": {"iPr-amd": "N,N'-diisopropylacetamidinato", "OH": "hydroxo"}, "about": "Each species is calculated as one uncharged molecule in vacuum, in its lowest form found, whatever its form in a real solid, liquid or vapour. Molecules are chosen to fill series, and some have never been made.", "series": ["Exchange of iPr-amd in M(iPr-amd) with H2O, in the gas", "Exchange of X in LiX with H2O, in the gas"], "method": {"program": "The DFT code, in Gaussian basis sets, with all electrons and scalar relativity (X2C).", "structures": "Shapes, conformers and spins were searched with the learned potential OrbMol-v2. The lowest few of each spin were then relaxed in PBE0-D3(BJ), which also gave the harmonic vibrations. That used x2c-TZVPPall on C and H, and the energies' basis on other atoms.", "energies": "Single points on those structures, each with a search for lower electronic states, in x2c-TZVPPall (quadruple zeta from K on) with added diffuse functions, and with no counterpoise correction. Open shells are unrestricted, and so is a singlet where that lowers it. Each species has the spin that is lowest in ωB97M-V, which is the main method. ωB97M(2) is a double hybrid.", "CCSD(T)": "On restricted Hartree–Fock orbitals, in x2c-TZVPPall, plus MP2's change on going to x2c-QZVPPall with added diffuse functions. Hf to Hg instead have cc-pwCVTZ-PP and cc-pwCVQZ-PP, with core potentials. The valence is correlated, with any shells just under it, and the rest is frozen. It isn't extrapolated to a complete basis.", "thermal_terms": "An ideal gas at 1 bar, of rigid rotors with PBE0-D3(BJ)'s unscaled harmonic vibrations. The entropy of modes under about 100 cm⁻¹ is damped by Grimme's formula. Only one conformer counts, so entropies and free energies of floppy molecules are rough. All the methods share these terms, and the spin–orbit shift.", "charges_and_bond_orders": "Intrinsic charges and spin populations come from the DFT code's own form of intrinsic atomic orbitals, and bond orders are Wiberg–Mayer indices in similar orbitals.", "spin_orbit_coupling": "Only degenerate radicals' first-order lowering is counted, from their PBE0 orbitals, or for a free atom from the DFT code's built-in PBE atom."}, "check_against_measurements": "This reaction counts as unchecked, as the check had too few cases like it. On 30 measured exchange enthalpies (nearly all the mean, per ligand, of replacing all of a centre's halides, methyls or hydrides with HF or water), ωB97M-V is off by a mean of 5 kJ/mol (11%), and passes the marks that were set beforehand.", "check_of_the_search": "Of 139 random reactions that were searched again, with 2.5 times the effort and other random starts, 0 of 263 species and 2 of 32 saddles came out over 4 kJ/mol lower. The largest fall in a barrier was 41 kJ/mol (13%). The reaction enthalpies moved by a mean of 0.1 kJ/mol (0.04%). That leaves out 1 whose repeat hadn't ended.", "products_less_reactants": {"enthalpy_at_298_K_kJ_per_mol": {"ωB97M-V": 33.5, "PBE0-D3(BJ)": 39.6, "r²SCAN-D4": 37.4, "ωB97M(2)": 35.4, "CCSD(T)": 39.6}, "agreement": "The 5 values agree on its sign. They span 6 kJ/mol, or 18% of ωB97M-V's.", "its_parts_kJ_per_mol": {"ωB97M-V electronic energy": 29.4, "spin–orbit shift": 0.0, "PBE0-D3(BJ) zero-point energy": 4.8, "heating to 298 K": -0.7}, "PBE0-D3(BJ)_entropy_at_298_K_J_per_mol_K": 19, "ωB97M-V_Gibbs_energy_at_1_bar_kJ_per_mol": {"298 K": 28, "500 K": 24, "700 K": 20}, "D3(BJ)_dispersion's_part_of_PBE0's_value_kJ_per_mol": 3.2}, "barrier": {"path": "One step, in the reactant's spin, in which one molecule of the co-reactant binds to the centre, and passes a hydrogen to the leaving ligand's donor atom. No other mechanism was searched, and one may be faster. Any complex of the two reactants isn't calculated here. Where a Lewis acid meets a base such as NH3 or H2O, the barrier from their complex can be higher by 100 kJ/mol or more.", "search": "It's the lowest found in 32 tries with the learned potential OrbMol-v2, refined in PBE0-D3(BJ). Only the potential's own saddle, which lies close by, was followed downhill to both sides.", "check_against_measurements": "This kind of step is unchecked, as the check had no such case. A check on 9 measured activation energies (of β-hydride elimination from alkyls of B, Al and Ga, and of the decay of SiH4, Si2H6 and GeH4) missed its marks, as only 5 gave a saddle in PBE0. With ωB97M-V added for such saddles, 9 of the same cases give one, and ωB97M-V is off by a mean of 10 kJ/mol (6.3%), and most on Si2H6, whose saddle lies under its products. Its changes between like molecules are 83% off, and too few are clear for a verdict.", "notes": ["The saddle lies below the separate reactants, which first bind to each other.", "In enthalpy the saddle lies below the separate products, so parting those takes more than this barrier."], "from_the_separate_reactants_to_the_saddle_without_tunnelling": {"enthalpy_at_298_K_kJ_per_mol": {"ωB97M-V": -63.6, "PBE0-D3(BJ)": -70.1, "r²SCAN-D4": -71.8, "ωB97M(2)": -63.3, "CCSD(T)": -64.0}, "agreement": "The 5 values agree on its sign. They span 9 kJ/mol, or 13% of ωB97M-V's.", "its_parts_kJ_per_mol": {"ωB97M-V electronic energy": -64.2, "spin–orbit shift": 0.0, "PBE0-D3(BJ) zero-point energy": 6.1, "heating to 298 K": -5.5}, "PBE0-D3(BJ)_entropy_at_298_K_J_per_mol_K": -152, "ωB97M-V_Gibbs_energy_at_1_bar_kJ_per_mol": {"298 K": -18, "500 K": 13, "700 K": 45}, "D3(BJ)_dispersion's_part_of_PBE0's_value_kJ_per_mol": -7.9}, "saddle_in_PBE0-D3(BJ)": {"imaginary_wavenumber_cm⁻¹": 137, "breaking": [{"bond": "O–H", "length_Å": 1.051, "order": 0.6}, {"bond": "Li–N", "length_Å": 2.349, "order": 0.05}], "forming": [{"bond": "N–H", "length_Å": 1.556, "order": 0.26}, {"bond": "Li–O", "length_Å": 1.851, "order": 0.12}], "moving_hydrogen's_intrinsic_charge_e": 0.34, "centre's_intrinsic_charge_e": 0.84, "atoms_Å": "Li 0.000 0.000 0.000; C 2.220 2.836 2.251; C 2.917 1.711 1.500; C 3.462 0.680 2.484; N 1.986 1.120 0.564; C 2.391 0.360 -0.449; C 3.849 0.246 -0.829; N 1.471 -0.316 -1.119; C 1.797 -1.047 -2.317; C 0.857 -2.237 -2.439; C 1.687 -0.161 -3.556; H 1.863 3.601 1.559; H 1.360 2.453 2.805; H 2.901 3.309 2.961; H 3.770 2.166 0.978; H 3.986 -0.124 1.965; H 2.637 0.234 3.045; H 4.156 1.136 3.196; H 3.985 0.472 -1.887; H 4.200 -0.776 -0.671; H 4.485 0.913 -0.255; H 2.819 -1.447 -2.279; H 1.067 -2.823 -3.336; H -0.180 -1.893 -2.500; H 0.949 -2.892 -1.570; H 1.929 -0.714 -4.467; H 2.357 0.697 -3.487; H 0.668 0.223 -3.646; O -0.528 1.633 0.692; H 0.523 1.637 0.675; H -0.844 2.421 0.253"}}, "rates": {"method": "Transition-state theory for this one path, with no tunnelling or recrossing, for a free precursor molecule in 100 Pa of the co-reactant. It's capped where the step or its reverse would outrun the collisions of hard spheres 5 Å across. Where the two bind by over about 90 kJ/mol, most of the precursor can be held as their complex, and reacts more slowly than this. It's the forward rate alone, in the high-pressure limit, so a small molecule at a reactor's pressure can be far slower, and a surface far faster. The rates aren't checked against measurements, and an error of 10 kJ/mol changes one 8-fold at 300 °C. The methods share their entropies, whose error can be tenfold too, and isn't in the spread.", "200 °C": {"log10_of_the_rate_per_s": {"ωB97M-V": 4.2, "PBE0-D3(BJ)": 3.5, "r²SCAN-D4": 3.8, "ωB97M(2)": 4.0, "CCSD(T)": 3.5}, "spread_across_methods_in_powers_of_ten": 0.7, "in_ωB97M-V": {"set_by": "the products' parting", "ΔH_kJ_per_mol": 34, "log10_of_the_prefactor_of_exp(−ΔH/RT)_per_s": 7.9}}, "300 °C": {"log10_of_the_rate_per_s": {"ωB97M-V": 4.8, "PBE0-D3(BJ)": 4.3, "r²SCAN-D4": 4.5, "ωB97M(2)": 4.6, "CCSD(T)": 4.3}, "spread_across_methods_in_powers_of_ten": 0.6, "in_ωB97M-V": {"set_by": "the products' parting", "ΔH_kJ_per_mol": 34, "log10_of_the_prefactor_of_exp(−ΔH/RT)_per_s": 7.9}}, "400 °C": {"log10_of_the_rate_per_s": {"ωB97M-V": 5.2, "PBE0-D3(BJ)": 4.8, "r²SCAN-D4": 4.9, "ωB97M(2)": 5.1, "CCSD(T)": 4.8}, "spread_across_methods_in_powers_of_ten": 0.5, "in_ωB97M-V": {"set_by": "the products' parting", "ΔH_kJ_per_mol": 34, "log10_of_the_prefactor_of_exp(−ΔH/RT)_per_s": 7.9}}}, "species": [{"species": "Li(iPr-amd)", "name": "(N,N'-diisopropylacetamidinato)lithium", "formula": "C8H17LiN2", "spin": "singlet", "starts_relaxed": {"by the learned potential": 32, "by DFT, until clearly higher": 2}, "in_PBE0-D3(BJ)": {"bonds_to_the_centre": [{"ligand": "iPr-amd", "count": 1, "binds": "by 2 of its 2 possible donor atoms", "distances_Å": {"Li–N": [1.873, 1.875]}, "sum_of_those_bonds'_orders": 0.33, "ligand's_intrinsic_charge_e": -0.83}], "angles_degrees": {"N–Li–N": [74]}, "centre's_charge_e": {"intrinsic": 0.83, "Bader": 0.91}, "dipole_moment_D": 1.89, "highest_filled_level_eV": -4.96, "orbital_gap_eV": 4.42, "zero_point_energy_kJ_per_mol": 641.9, "entropy_at_298_K_J_per_mol_K": 470, "strongest_harmonic_infrared_bands_[cm⁻¹,km/mol]": [[1460, 118], [1563, 998], [3035, 139], [3111, 150], [3121, 148]], "atoms_Å": "Li 0.000 0.000 0.000; C 2.353 3.231 0.571; C 2.468 1.780 1.031; C 2.095 1.663 2.501; N 1.620 0.905 0.270; C 1.936 0.463 -0.942; C 3.249 0.781 -1.614; N 1.016 -0.278 -1.548; C 1.243 -0.872 -2.837; C 1.832 -2.276 -2.710; C -0.072 -0.923 -3.601; H 2.643 3.337 -0.475; H 1.317 3.567 0.665; H 2.985 3.893 1.170; H 3.525 1.484 0.949; H 2.201 0.632 2.843; H 1.054 1.964 2.648; H 2.724 2.303 3.124; H 3.080 1.442 -2.467; H 3.718 -0.126 -1.997; H 3.947 1.272 -0.941; H 1.941 -0.270 -3.436; H 2.002 -2.731 -3.690; H 1.145 -2.915 -2.149; H 2.781 -2.257 -2.171; H 0.056 -1.371 -4.589; H -0.482 0.081 -3.725; H -0.802 -1.521 -3.049"}}, {"species": "H2O", "name": "water", "formula": "H2O", "smiles": "O", "spin": "singlet"}, {"species": "Li(OH)", "name": "hydroxolithium", "formula": "HLiO", "spin": "singlet", "starts_relaxed": {"by the learned potential": 8, "by DFT, until clearly higher": 3}, "in_PBE0-D3(BJ)": {"bonds_to_the_centre": [{"ligand": "OH", "count": 1, "distances_Å": {"Li–O": 1.579}, "bond_order": 0.28, "relaxed_force_constant_N_per_m": 267, "ligand's_intrinsic_charge_e": -0.94}], "centre's_charge_e": {"intrinsic": 0.94, "Bader": 0.91}, "dipole_moment_D": 4.5, "highest_filled_level_eV": -6.29, "orbital_gap_eV": 5.39, "zero_point_energy_kJ_per_mol": 33.9, "entropy_at_298_K_J_per_mol_K": 211, "strongest_harmonic_infrared_bands_[cm⁻¹,km/mol]": [[326, 271], [958, 176], [4064, 37]], "atoms_Å": "Li 0.000 0.000 0.000; O -0.217 1.065 -1.145; H -0.348 1.704 -1.832"}}, {"species": "HiPr-amd", "name": "N,N'-diisopropylacetamidine", "formula": "C8H18N2", "smiles": "CC(=NC(C)C)NC(C)C", "spin": "singlet"}], "run_times": ["search over shapes, conformers and spins, with the learned potential OrbMol-v2, 4 runs (3 to 28 atoms): 13 to 156 s each on 4 vCPUs (AMD EPYC).", "PBE0-D3(BJ) relaxations and vibrations, in the DFT code, 2 runs (28 atoms): 95 to 180 s each on 16 vCPUs (AMD EPYC).", "single points in four functionals, with PBE0's charges and bond orders, in the DFT code, 3 runs (28 to 31 atoms): 60 to 164 s each on 16 vCPUs (AMD EPYC).", "PBE0-D3(BJ) relaxations and vibrations, in the DFT code, 2 runs (3 atoms): 7 to 29 s each on 4 vCPUs (AMD EPYC).", "single points in four functionals, with PBE0's charges and bond orders, in the DFT code, 2 runs (3 atoms): 13 to 19 s each on 4 vCPUs (AMD EPYC).", "CCSD(T) in a triple-zeta basis, and MP2 in a quadruple-zeta one, in the DFT code, 3 runs (28 to 31 atoms): 29 to 45 s each on one H200.", "CCSD(T) in a triple-zeta basis, and MP2 in a quadruple-zeta one, in the DFT code, 2 runs (3 atoms): 3 to 8 s each on 4 vCPUs (AMD EPYC).", "search for the saddle point, with the learned potential OrbMol-v2 (31 atoms): 1,142 s on 4 vCPUs (AMD EPYC).", "PBE0-D3(BJ) saddle search and vibrations, in the DFT code (31 atoms): 157 s on 16 vCPUs (AMD EPYC)."]}